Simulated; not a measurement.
{"material": "amorphous SiO₂/largely crystalline HfO₂ with an oxide layer of 75% Ge and 25% Mg", "family": "dipole layers between amorphous silica and largely crystalline hafnia", "design": {"dopant": "Mg", "codopant": "Ge", "share": 75}, "added_cations_1e14_per_cm2": {"Ge": 5.44, "Mg": 1.81}, "method": "Learned potentials made this structure. NEP89 quenched the two films, and PET-MAD relaxed them, and then, with every mass set to 25 u, melted the middle of the stack at 5000 K, held it at 3200 K for 4.5 ps, cooled it to 1400 K in 9 ps and then to 100 K, and relaxed it. r²SCAN at 500 eV (PAW, Γ point, dipole correction) then relaxed it for up to 12 steps, towards 0.12 eV/Å. Atoms tagged 0 stayed where the potentials put them, and those tagged 2 moved as one body. The undoped stacks' and crystalline oxides' values were calculated beforehand in the DFT code, with the same PAW files. A threshold shift is the vacuum step of a blank, which is the same stack with a layer of HfO₂, less this stack's.", "check_against_measurements": "This method missed its check: for six elements, differences between mean shifts were 0.32 V off, where 0.25 was allowed and predicting no change gives 0.44. That supports a large change's direction, and not its size. The other quantities are unchecked. No measured shift was compared for Ge.", "limits": "There is no silicon channel, gate metal or fixed charge, and the layer was put at the interface by hand. The potentials have no explicit long-range electrostatics. PET-MAD's energies favour large dipoles more than r²SCAN's do, so it probably exaggerates differences between layers. The slab's free faces can set its gap. The melt's height is fixed by an assumed volume for each oxide, which the added thickness mostly repeats.", "note": "This is one small glass. Its step scatters from glass to glass by 0.6 to 1.2 V, depending on the layer, so only the mean of many is a prediction. A state's shares are as the DFT code divides it among the atoms, and another division would give other shares.", "zero_of_the_shifts": "The blank only adds HfO₂ to HfO₂, which should shift nothing, yet its vacuum step lies 0.26 ± 0.05 V from that of the stack with no layer, for an unknown cause. So the zero of these shifts is unsure by about that much, and those from the blank were mostly more negative than the measured ones. This layer's mean shift is negative from the blank and positive from the stack with no layer, so the calculation doesn't show which way it moves a threshold.", "threshold_shift_of_all_cells_V": {"mean": -0.193, "standard_error": 0.07, "cells": 127, "mean_from_the_stack_with_no_layer": 0.063}, "r2SCAN": {"vacuum_step_hafnia_less_silica_eV": -0.834, "slab_gap_eV": 4.148, "highest_filled_state_shares": {"Si": 0.0, "O": 0.96, "Hf": 0.04, "Mg": 0.0, "Ge": 0.0}, "lowest_empty_state_shares": {"Si": 0.02, "O": 0.61, "Hf": 0.14, "Mg": 0.04, "Ge": 0.18}, "threshold_shift_V": -0.692, "largest_force_left_eV_per_angstrom": 0.067, "dopants": {"Ge": {"effective_coordination_number": 4.08, "oxygen_bond_angstrom": 1.773, "share_of_its_oxygens_on_Si": 0.2, "share_of_its_oxygens_on_Hf": 0.55}, "Mg": {"effective_coordination_number": 3.91, "oxygen_bond_angstrom": 2.069, "share_of_its_oxygens_on_Si": 0.11, "share_of_its_oxygens_on_Hf": 0.67}}, "Si_O_Si_bridges": 45, "oxygens_on_one_Si": 6, "O_O_bonds": 0}, "structure_from_the_learned_potentials": {"cell_angstrom": [10.5, 10.5, 29.0], "elements": "Si Si O O Si O Si O Si Si O O O O O O Si O O Si O O Si O O O O O Si O O O O Si O O Si Si O O Si O Si Si O O Si Si O O O O O O Si O O O O O O O Si O O Si O Si Si O O Si O O O Hf Hf O Hf Hf O Hf Hf O O O O O O Hf O O O O O O O O O Hf Hf O O O Hf Hf O O O Hf O O O O Hf O Hf O O Hf Hf O Hf Hf Hf Hf O O O O O Hf O Hf O O O O O Hf O O O Hf Mg Ge O Ge O O O Ge O O O Ge O O Ge O Ge O O O O Mg", "tags": "1010111100011110001000011011000000011001111000111010100111000110000100011122122211121221221112212221211211121222212111221211212111222211212111221111111111111111111111", "positions_angstrom": [[9.932, 4.95, 10.88], [3.743, 7.962, 6.222], [8.599, 4.129, 11.29], [6.683, 7.696, 8.117], [0.256, 6.721, 13.267], [1.256, 7.85, 9.549], [6.739, 0.38, 12.03], [2.695, 5.61, 9.258], [7.82, 4.75, 7.275], [2.595, 2.684, 7.552], [5.491, 1.182, 6.388], [2.532, 0.846, 12.673], [4.223, 6.28, 12.418], [5.303, 0.325, 12.862], [6.359, 10.244, 10.563], [7.615, 5.301, 8.794], [2.109, 6.927, 8.532], [10.08, 1.79, 8.388], [6.102, 6.538, 10.584], [6.416, 6.373, 9.002], [4.412, 10.348, 8.35], [3.906, 3.559, 7.871], [4.159, 0.345, 6.814], [7.215, 1.961, 12.056], [7.966, 9.957, 12.565], [9.396, 4.462, 7.112], [0.527, 2.476, 13.315], [4.129, 0.952, 10.631], [6.806, 7.455, 6.505], [1.114, 6.364, 7.4], [6.284, 1.548, 8.885], [2.072, 2.208, 8.988], [2.573, 7.153, 5.37], [4.028, 4.717, 8.992], [5.128, 5.672, 8.339], [0.267, 3.906, 9.963], [10.119, 7.879, 9.613], [6.64, 1.864, 7.32], [7.368, 5.939, 6.25], [10.416, 6.051, 14.718], [0.936, 1.173, 12.454], [0.075, 10.335, 12.815], [9.442, 9.317, 12.261], [9.496, 8.738, 6.577], [3.752, 9.564, 5.922], [1.523, 3.654, 6.878], [3.859, 0.164, 12.037], [0.566, 2.343, 9.569], [4.514, 4.364, 10.494], [0.493, 5.216, 5.182], [7.109, 2.376, 16.121], [6.892, 3.44, 7.042], [0.17, 5.345, 12.322], [9.544, 8.254, 8.139], [1.056, 6.641, 5.808], [9.7, 6.381, 10.143], [9.626, 9.012, 10.662], [0.528, 1.444, 10.898], [3.296, 7.754, 7.786], [2.926, 1.389, 6.661], [8.011, 1.134, 6.922], [9.632, 7.836, 12.935], [5.249, 5.45, 11.479], [10.473, 7.84, 5.625], [5.292, 7.533, 5.89], [9.605, 1.288, 6.894], [10.063, 10.273, 6.512], [5.276, 0.488, 9.577], [0.107, 3.94, 6.174], [7.954, 8.522, 6.035], [10.096, 2.412, 5.786], [7.532, 3.537, 12.34], [2.9, 9.379, 16.69], [9.562, 9.22, 15.489], [1.895, 4.016, 22.001], [8.615, 0.515, 23.383], [4.015, 4.484, 16.154], [4.614, 7.52, 21.807], [3.368, 0.517, 23.392], [6.029, 2.266, 22.282], [1.011, 1.175, 16.117], [1.717, 5.712, 18.54], [2.138, 2.324, 17.54], [9.866, 4.019, 21.796], [0.308, 9.282, 17.803], [9.865, 0.518, 21.8], [4.664, 2.27, 23.759], [5.84, 9.215, 20.13], [4.614, 0.52, 21.804], [0.782, 5.767, 22.282], [5.467, 4.161, 14.856], [3.567, 9.072, 11.738], [5.506, 4.453, 17.789], [9.863, 7.518, 21.797], [1.894, 7.519, 22.002], [3.928, 6.539, 16.203], [9.912, 2.269, 23.757], [7.472, 9.268, 23.806], [7.472, 5.763, 23.811], [6.782, 9.125, 18.307], [6.029, 9.267, 22.284], [3.865, 2.272, 16.484], [2.481, 7.609, 18.603], [2.222, 2.267, 23.818], [9.654, 7.561, 19.384], [10.144, 0.283, 19.584], [3.464, 2.192, 19.224], [2.223, 9.268, 23.817], [8.533, 5.833, 19.632], [3.367, 7.517, 23.394], [7.144, 0.517, 21.991], [4.614, 4.024, 21.807], [1.894, 0.517, 22.004], [3.295, 5.712, 19.956], [0.781, 2.266, 22.286], [5.788, 2.43, 20.23], [6.991, 5.796, 18.281], [5.851, 5.669, 20.12], [9.913, 9.263, 23.757], [8.618, 7.513, 23.383], [9.787, 4.068, 19.703], [7.471, 2.264, 23.806], [4.766, 0.745, 19.724], [4.248, 7.529, 19.763], [0.78, 9.266, 22.285], [0.309, 3.923, 14.648], [7.144, 4.017, 21.992], [0.604, 9.112, 20.195], [8.237, 3.455, 18.529], [3.05, 4.286, 17.955], [7.141, 7.515, 21.999], [3.367, 4.017, 23.393], [9.913, 5.764, 23.754], [8.617, 4.014, 23.382], [0.526, 5.783, 20.164], [9.638, 3.271, 16.036], [4.664, 5.768, 23.768], [8.565, 9.419, 19.446], [2.221, 5.768, 23.813], [4.526, 4.047, 19.581], [8.127, 7.584, 17.772], [0.685, 3.838, 18.282], [4.666, 9.269, 23.763], [6.027, 5.764, 22.29], [5.4, 1.024, 16.416], [2.107, 9.387, 18.316], [2.047, 4.057, 15.516], [10.405, 10.375, 16.406], [10.473, 2.208, 20.184], [6.063, 0.552, 18.205], [7.677, 5.34, 16.311], [3.41, 7.763, 12.896], [8.156, 3.778, 13.852], [1.735, 7.34, 13.14], [6.243, 4.504, 12.308], [8.568, 2.463, 17.146], [3.495, 9.574, 19.469], [4.081, 8.521, 14.294], [4.175, 8.3, 16.04], [5.616, 7.405, 18.281], [7.122, 4.038, 15.292], [0.087, 6.676, 17.782], [5.616, 9.295, 16.43], [1.538, 0.653, 18.653], [9.215, 0.879, 17.598], [9.507, 7.297, 16.209]]}, "structure_after_r2SCAN": {"cell_angstrom": [10.5, 10.5, 29.0], "elements": "Si Si O O Si O Si O Si Si O O O O O O Si O O Si O O Si O O O O O Si O O O O Si O O Si Si O O Si O Si Si O O Si Si O O O O O O Si O O O O O O O Si O O Si O Si Si O O Si O O O Hf Hf O Hf Hf O Hf Hf O O O O O O Hf O O O O O O O O O Hf Hf O O O Hf Hf O O O Hf O O O O Hf O Hf O O Hf Hf O Hf Hf Hf Hf O O O O O Hf O Hf O O O O O Hf O O O Hf Mg Ge O Ge O O O Ge O O O Ge O O Ge O Ge O O O O Mg", "tags": "1010111100011110001000011011000000011001111000111010100111000110000100011122122211121221221112212221211211121222212111221211212111222211212111221111111111111111111111", "positions_angstrom": [[9.915, 4.874, 10.858], [3.743, 7.962, 6.222], [8.582, 4.036, 11.238], [6.683, 7.696, 8.117], [0.253, 6.573, 13.266], [1.248, 7.841, 9.544], [6.743, 0.25, 11.996], [2.705, 5.617, 9.269], [7.82, 4.75, 7.275], [2.595, 2.684, 7.552], [5.491, 1.182, 6.388], [2.538, 0.683, 12.659], [4.183, 6.114, 12.347], [5.322, 0.158, 12.847], [6.374, 10.152, 10.508], [7.615, 5.301, 8.794], [2.109, 6.927, 8.532], [10.08, 1.79, 8.388], [6.117, 6.483, 10.593], [6.416, 6.373, 9.002], [4.412, 10.348, 8.35], [3.906, 3.559, 7.871], [4.159, 0.345, 6.814], [7.176, 1.839, 11.949], [7.959, 9.835, 12.559], [9.396, 4.462, 7.112], [0.555, 2.323, 13.261], [4.154, 0.861, 10.652], [6.806, 7.455, 6.505], [1.114, 6.364, 7.4], [6.284, 1.548, 8.885], [2.072, 2.208, 8.988], [2.573, 7.153, 5.37], [4.028, 4.717, 8.992], [5.128, 5.672, 8.339], [0.275, 3.831, 9.977], [10.11, 7.821, 9.603], [6.64, 1.864, 7.32], [7.368, 5.939, 6.25], [10.469, 5.86, 14.711], [0.952, 1.015, 12.418], [0.077, 10.19, 12.79], [9.428, 9.173, 12.268], [9.496, 8.738, 6.577], [3.752, 9.564, 5.922], [1.523, 3.654, 6.878], [3.875, 0.022, 12.028], [0.576, 2.28, 9.583], [4.563, 4.282, 10.447], [0.493, 5.216, 5.182], [7.238, 1.758, 15.996], [6.892, 3.44, 7.042], [0.151, 5.229, 12.295], [9.544, 8.254, 8.139], [1.056, 6.641, 5.808], [9.722, 6.304, 10.099], [9.576, 8.918, 10.658], [0.557, 1.313, 10.861], [3.296, 7.754, 7.786], [2.926, 1.389, 6.661], [8.011, 1.134, 6.922], [9.632, 7.677, 12.893], [5.286, 5.347, 11.459], [10.473, 7.84, 5.625], [5.292, 7.533, 5.89], [9.605, 1.288, 6.894], [10.063, 10.273, 6.512], [5.297, 0.458, 9.572], [0.107, 3.94, 6.174], [7.954, 8.522, 6.035], [10.096, 2.412, 5.786], [7.532, 3.396, 12.28], [3.214, 8.838, 16.729], [9.511, 8.846, 15.379], [1.902, 3.308, 21.94], [8.621, -0.193, 23.322], [4.05, 3.907, 16.07], [4.62, 6.812, 21.746], [3.374, -0.191, 23.331], [6.035, 1.558, 22.221], [1.133, 0.632, 16.006], [1.749, 5.035, 18.511], [2.189, 1.671, 17.499], [9.872, 3.311, 21.735], [0.492, 8.536, 17.441], [9.871, -0.19, 21.739], [4.67, 1.562, 23.698], [5.872, 8.544, 20.058], [4.62, -0.188, 21.743], [0.788, 5.059, 22.221], [5.474, 3.45, 14.758], [3.58, 8.932, 11.735], [5.527, 3.801, 17.734], [9.869, 6.81, 21.736], [1.901, 6.811, 21.941], [4.128, 5.968, 16.013], [9.919, 1.561, 23.695], [7.479, 8.56, 23.745], [7.478, 5.055, 23.75], [6.83, 8.47, 18.22], [6.035, 8.559, 22.223], [3.875, 1.696, 16.38], [2.586, 6.899, 18.435], [2.228, 1.559, 23.757], [9.645, 6.857, 19.402], [10.194, -0.375, 19.527], [3.48, 1.497, 19.146], [2.229, 8.56, 23.756], [8.546, 5.129, 19.614], [3.373, 6.809, 23.333], [7.15, -0.191, 21.93], [4.62, 3.316, 21.746], [1.9, -0.191, 21.943], [3.308, 5.024, 19.911], [0.788, 1.558, 22.225], [5.786, 1.719, 20.166], [7.036, 5.132, 18.222], [5.86, 4.981, 20.059], [9.92, 8.555, 23.696], [8.624, 6.805, 23.322], [9.816, 3.381, 19.651], [7.477, 1.556, 23.744], [4.77, 0.031, 19.659], [4.288, 6.84, 19.695], [0.787, 8.558, 22.224], [0.31, 3.709, 14.621], [7.151, 3.309, 21.931], [0.603, 8.401, 20.075], [8.291, 2.81, 18.438], [3.087, 3.642, 17.867], [7.147, 6.807, 21.938], [3.373, 3.309, 23.332], [9.919, 5.056, 23.692], [8.623, 3.306, 23.32], [0.544, 5.075, 20.125], [9.74, 2.783, 15.943], [4.67, 5.06, 23.707], [8.627, 8.804, 19.321], [2.227, 5.06, 23.752], [4.557, 3.363, 19.509], [8.192, 6.922, 17.758], [0.726, 3.15, 18.236], [4.672, 8.561, 23.702], [6.033, 5.056, 22.229], [5.455, 0.474, 16.326], [2.191, 8.686, 18.198], [2.07, 3.763, 15.413], [10.5, 9.87, 16.301], [10.529, 1.525, 20.132], [6.017, -0.126, 18.11], [7.643, 4.692, 16.29], [3.409, 7.595, 12.862], [8.187, 3.472, 13.788], [1.725, 7.213, 13.117], [6.276, 4.415, 12.309], [8.701, 1.898, 17.02], [3.465, 8.854, 19.498], [4.158, 8.204, 14.276], [4.385, 7.717, 15.958], [5.661, 6.75, 18.219], [7.122, 3.44, 15.227], [0.114, 6.025, 17.818], [5.892, 8.587, 16.304], [1.55, -0.071, 18.545], [9.362, 0.329, 17.529], [9.742, 7.029, 16.303]]}, "run_times": ["melt and quench of 2 cells with the learned potential PET-MAD, 64 runs (166 atoms): 1,960 to 6,501 s each on 4 vCPUs (AMD EPYC, Intel Xeon).", "r²SCAN relaxation, 128 runs (166 atoms): 92 to 930 s each on 16 vCPUs (AMD EPYC, Intel Xeon).", "HSE06 single point, 4 runs (166 atoms): 463 to 975 s each on 16 vCPUs (AMD EPYC, Intel Xeon)."]}